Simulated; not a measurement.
{"formula": "Zr2PtZn", "space_group": "Amm2", "property": "orbital make-up of the electronic states", "method": {"name": "r²SCAN, with Löwdin's projections of the states", "program": "our DFT code", "known_error": "In our tests on 61 crystals, our DFT code and VASP agreed within 0.05 eV on a centre and 1 point on a share nine times in ten, but another choice of orbitals often changes a share by 10 to 60% of itself, and typically moves a centre by 0.1 eV, or by 0.3 for an early metal's d and 0.7 for a metal's p."}, "notes": ["Our DFT code projects the states on free atoms' orbitals, made orthogonal by Löwdin's method, and our own script averages over energy, so counts and shares are approximate.", "A shell's centre is the mean energy of the middle 80% of its filled states, over all its element's atoms, and its marks are the means around their 10% and 90% points. Its count includes its share of the bonds, so a formally empty shell has one too.", "In our tests against measurement (in arXiv:1505.05245 and arXiv:2007.11150), r²SCAN put the d states of Zn and Cd 1.6 to 3.2 eV too high.", "Energies are from the Fermi level, and states are counted down to −12 eV, or −17 for Zr 4d and Zn 3d. A shell may have gaps between its marks, so its centre is a mean and needn't be a level. Weight in a distant band can pull a mark far out, and the centre too.", "Densities of states are of both spins, and are converged to about 5%, except beside narrow peaks and in dips. Those at the Fermi level are averaged over about 0.1 eV, so beside a steep edge they take in its tail.", "The rest of the states lies in shells that aren't named, such as most elements' outer s, or in no orbital, as between the atoms. Most metals' empty p shells aren't projected on, so their neighbours' counts and shares take in part of that weight.", "These states are calculated without spin–orbit coupling, which would split Pt 5d."], "structure": {"cell": {"a": 4.243, "b": 3.451, "c": 10.36}, "sites": [["Zr", "2a", 0, 0, 0], ["Zr", "2b", 0.5, 0, 0.2902], ["Pt", "2a", 0, 0, 0.7265], ["Zn", "2b", 0.5, 0, 0.5637]], "relaxed_in": "r²SCAN", "starting_structure": "a calculated one from the Alexandria database"}, "values": {"filled_shells": {"Zr 4d": {"electrons_per_atom": 3.2, "centre_eV": -2.13, "lower_mark_eV": -5.3, "upper_mark_eV": -0.3}, "Pt 5d": {"electrons_per_atom": 8.9, "centre_eV": -4.16, "lower_mark_eV": -5.2, "upper_mark_eV": -2.8}, "Zn 3d": {"electrons_per_atom": 9.9, "centre_eV": -7.42, "lower_mark_eV": -7.5, "upper_mark_eV": -7.2}}, "states_at_the_fermi_level_per_eV_per_atom": 0.82, "mean_states_per_eV_per_atom_in_ranges_from_the_fermi_level": {"−1.5 to 0 eV": 0.75, "−0.3 to 0 eV": 0.76, "0 to 0.3 eV": 0.84, "0 to 1.5 eV": 0.82}, "shares_at_the_fermi_level_percent": {"Zr 4d": 68, "Pt 5d": 8, "Zn 3d": 1, "the rest": 23}, "states_at_the_fermi_level_per_eV_per_atom_of_its_element": {"Zr 4d": 1.13, "Pt 5d": 0.26, "Zn 3d": 0.025}}, "ground_state": {"method": "r²SCAN", "program": "our DFT code", "energy_above_hull_meV_per_atom": 59, "magnetic_order": "none"}, "notes_on_the_results": {"notes": ["Within 1.5 eV of the Fermi level the density of states, per eV and atom and averaged over about 0.1 eV, is highest (1.03) at +0.60 eV. Within 1.5 eV of the Fermi level it is lowest (0.54) at −0.90 eV."]}, "run_times": {"this_property": ["Our DFT code, r²SCAN single point with density of states (4 atoms, 1,089 k-points, 6,400-point k-mesh for the density of states): 31 s on 16 vCPUs (AMD EPYC)."]}}